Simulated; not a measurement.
{"formula": "Nb2W3Mo3", "space_group": "Immm", "property": "Bader charges", "method": {"name": "r²SCAN, with Bader's analysis of the density", "program": "our DFT code", "known_error": "In our tests on over 100 crystals, our DFT code's and VASP's mean charges of an element differed by 0.01 e in the median, and by about 0.3 e at most, in perchlorates, where our DFT code's match a calculation with all the electrons."}, "notes": ["Sites are numbered by element in the order of the structure's list, and are given only where an element's atoms differ by 0.05 e or more.", "A Bader charge is not an oxidation state: in a salt it's usually smaller, and in an alloy it also counts how the atoms share the space.", "Our own script averages the atoms' charges, and gives any maximum of the density on a bond between two like atoms of a non-metal or metalloid to those atoms.", "Electrons between the atoms, as in an electride, count as an atom's unless the density has a maximum there.", "The values leave out spin–orbit coupling."], "values": {"mean_charges_e": {"Nb": 0.69, "W": -0.38, "Mo": -0.07}, "charges_of_unlike_sites_e": {"W1": -0.15, "W2": -0.5, "Mo1": 0.09, "Mo2": -0.16}, "mean_basin_volumes_Å3": {"Nb": 14.3, "W": 17.8, "Mo": 16.1}}, "structure": {"cell": {"a": 4.513, "b": 4.503, "c": 12.806}, "sites": [["Nb", "4i", 0, 0, 0.2497], ["W", "2a", 0, 0, 0], ["W", "4j", 0.5, 0, 0.3784], ["Mo", "2c", 0.5, 0.5, 0], ["Mo", "4j", 0.5, 0, 0.123]], "relaxed_in": "r²SCAN", "starting_structure": "a calculated one from the Alexandria database"}, "ground_state": {"method": "r²SCAN", "program": "our DFT code", "energy_above_hull_meV_per_atom": 28, "magnetic_order": "none"}, "run_times": {"this_property": ["Our DFT code, r²SCAN single point with Bader charges (8 atoms, 720 k-points): 33 s on 16 vCPUs (AMD EPYC)."]}}